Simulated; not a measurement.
{"formula": "In7Sn3Bi2", "space_group": "P2/m", "property": "Mössbauer parameters", "of": {"nucleus": "119Sn"}, "method": {"name": "r²SCAN", "program": "dft", "known_error": "In our tests its isomer shifts missed 27 measured ones by 0.12 mm/s on average, and its splittings were typically a quarter off, and too large for tin(II)."}, "notes": ["The parameters are for atoms at rest. Velocities are for the γ ray of 23.87 keV. The splitting has the sign of eQVzz, for the excited level's tabulated quadrupole moment Q of −132 mb (Stone, IAEA, INDC(NDS)-0833, 2021). A site's number counts its element's sites in the structure's order.", "The isomer shift is against CaSnO₃ or SnO₂, from the density at the nucleus by a straight line that is fitted to the measured shifts of 27 sites. How well it ranks similar crystals hasn't been tested.", "Spin–orbit coupling is left out, which can move the gradients at and beside In, Sn and Bi. In our tests it moved some heavy elements' by next to nothing, and Bi's in Bi₂Se₃ by over half.", "The remaining notes are on the crystal's structure and ground state.", "r²SCAN puts grey tin, the reference for Sn, about 0.1 eV per atom too far below white tin, the metal (against the real difference in Mehl et al., arXiv:2010.07168). So a metal's formation energy can be about 0.1 eV too high for each Sn atom, as our fit to measured intermetallics also finds, with a wide scatter. That changes its energy above the hull only where elemental Sn is a competing phase."], "caution": "The crystal's structure or ground state is in some doubt; see the notes after the results.", "structure": {"cell": {"a": 5.904, "b": 3.243, "c": 17.704, "beta": 87.72}, "sites": [["In", "1a", 0, 0, 0], ["In", "2n", 0.2133, -0.5, 0.8455], ["In", "2m", 0.2848, 0, 0.1558], ["In", "2n", 0.2516, 0.5, 0.4853], ["Sn", "1e", 0.5, 0.5, 0], ["Sn", "2m", 0.2678, 0, 0.3296], ["Bi", "2n", 0.233, 0.5, 0.6691]], "relaxed_in": "r²SCAN", "starting_structure": "a calculated one from the Alexandria database"}, "values": {"sites": {"Sn1": {"isomer_shift_mm_per_s": 2.88, "quadrupole_splitting_mm_per_s": -0.3, "Vzz_1e21_V_per_m2": 3.62, "asymmetry": 0.08, "Vzz_axis": "at 90° to its shortest bond (to Sn)"}, "Sn2": {"isomer_shift_mm_per_s": 2.8, "quadrupole_splitting_mm_per_s": 0.92, "Vzz_1e21_V_per_m2": -10.3, "asymmetry": 0.67, "Vzz_axis": "along c (towards a neighbouring In)"}}, "mean_isomer_shift_mm_per_s": 2.82}, "ground_state": {"method": "r²SCAN", "program": "dft", "energy_above_hull_meV_per_atom": 103, "magnetic_order": "none"}, "notes_on_the_results": {"notes": ["At Sn1, a coarser mesh of k-points changes the quadrupole splitting by 0.04 mm/s.", "At Sn2, a coarser mesh of k-points changes the quadrupole splitting by 0.05 mm/s.", "By Löwdin's projections, Sn1's valence shell holds 1.60 s and 2.25 p electrons, of which the p orbital along the axis of Vzz holds 0.73 electrons, and the two across it 0.76 each on average; Sn2's valence shell holds 1.62 s and 2.32 p electrons, of which the p orbital along the axis of Vzz holds 0.85 electrons, and the two across it 0.74 each on average. These counts move charge from anions to cations, so they compare only between sites with like neighbours, and to about 0.03 electron. In our tests an imbalance of under 0.2 electron followed the gradient poorly. In a few test crystals an s electron was worth about +3.6 mm/s of shift, and a p electron −0.4.", "The remaining notes are on the crystal's structure and ground state.", "Started from a learned potential's guess instead, DFT relaxes the crystal into another form, with space group P2/m and 28.37 Å³ per atom, which is 4 meV per atom lower."]}, "run_times": {"this_property": ["r²SCAN single point with electric field gradients, 2 runs (12 atoms): 15 s (240 k-points) and 21 s (540 k-points) on 16 vCPUs (AMD EPYC).", "r²SCAN single point (12 atoms, 252 k-points): 20 s on 16 vCPUs (AMD EPYC).", "Together these used 15 vCPU-minutes."]}}